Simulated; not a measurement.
{"formula": "CsGeB3O7", "space_group": "Pna2_1", "property": "relaxed structure and ground state", "method": {"name": "r²SCAN+rVV10", "program": "dft", "in_general": "The crystal is relaxed with density functional theory in a plane-wave PAW code, using r²SCAN+rVV10, with spin. That is r²SCAN, a meta-GGA functional, with the nonlocal rVV10 term for dispersion forces. DFT starts from a learned potential's guess (PET-MAD or PET-OMat) where that lies near the starting structure, and from the starting structure too where the guess goes far. A few collinear magnetic orders are tried wherever a moment survives, and the relaxation keeps the starting symmetry unless such an order lowers it. All this is at 0 K, for perfectly ordered crystals, without zero-point energy, spin–orbit coupling or a Hubbard U."}, "structure": {"cell": {"a": 9.524, "b": 9.652, "c": 6.988}, "sites": [["Cs", "4a", 0.0049, 0.1705, 0], ["Ge", "4a", 0.2293, 0.3904, 0.4875], ["B", "4a", 0.0366, 0.7211, 0.9511], ["B", "4a", 0.1486, 0.5666, 0.1932], ["B", "4a", 0.1728, 0.5091, 0.8622], ["O", "4a", 0.0684, 0.6765, 0.147], ["O", "4a", 0.09, 0.6163, 0.8119], ["O", "4a", 0.1007, 0.8562, 0.9129], ["O", "4a", 0.1145, 0.2586, 0.4269], ["O", "4a", 0.1828, 0.5503, 0.3828], ["O", "4a", 0.1991, 0.4771, 0.0545], ["O", "4a", 0.2374, 0.421, 0.7362]], "relaxed_in": "r²SCAN+rVV10", "starting_structure": "a measured one from the Crystallography Open Database", "before_relaxation": {"space_group": "Pna2_1", "cell": {"a": 9.542, "b": 9.823, "c": 7.009}, "sites": [["Cs", "4a", 0.0035, 0.173, 0], ["Ge", "4a", 0.2301, 0.3904, 0.4883], ["B", "4a", 0.0394, 0.7178, 0.9548], ["B", "4a", 0.1524, 0.5646, 0.1914], ["B", "4a", 0.1749, 0.5109, 0.8611], ["O", "4a", 0.0742, 0.6744, 0.1482], ["O", "4a", 0.0919, 0.6163, 0.8131], ["O", "4a", 0.1014, 0.8522, 0.9145], ["O", "4a", 0.1125, 0.2635, 0.432], ["O", "4a", 0.1875, 0.5469, 0.3796], ["O", "4a", 0.2008, 0.4781, 0.0514], ["O", "4a", 0.2386, 0.4247, 0.7342]]}}, "values": {"volume_Å3_per_atom": 13.38, "density_g_per_cm3": 3.62, "formation_energy_eV_per_atom": -2.437, "cohesive_energy_eV_per_atom": 6.08, "band_gap_eV": 5.52, "least_direct_gap_eV": 5.52, "magnetic_order": "none"}, "measured": ["Measured at an unlisted temperature: a = 9.542 Å, b = 9.823 Å and c = 7.009 Å (Kong et al., Inorganic Chemistry, 2008; COD 4306484). The relaxed volume is 2.2% smaller. In the measured cell, the relaxed fractional coordinates put every atom within 0.07 Å of its measured place."], "notes_on_the_results": {"notes": ["Relaxed CsGeB₃O₇: space group Pna2_1, 48 atoms in the primitive cell, 13.38 Å³ per atom, 3.62 g/cm³", "Neighbours: Cs has 12 O at 2.96 to 3.81 Å and 1 Ge at 3.70 Å [3 more O at 4.23 to 4.33 Å]. Ge has 4 O (2 at 1.73 and 2 at 1.76 Å) [GeO₄ tetrahedron, angles 106 to 113°]. B1 has 4 O (2 at 1.46, 1 at 1.47 and 1 at 1.49 Å). B2 and B3 have 3 O at 1.35 to 1.40 Å. O1 and O2 have 2 B at 1.35 to 1.49 Å (123 to 125° apart) and 1 Cs at 2.96 to 3.13 Å. O3 and O5 have 1 B at 1.37 to 1.46 Å, 1 Ge at 1.73 to 1.76 Å (B–O–Ge 120 to 124°) and 2 Cs at 3.07 to 3.34 Å. O4 has 1 B at 1.46 Å, 1 Ge at 1.73 Å (B–O–Ge 120°) and 1 Cs at 3.27 Å. O6 has 2 B at 1.38 and 1.40 Å (118° apart) and 2 Cs at 3.26 and 3.51 Å. O7 has 1 B at 1.37 Å, 1 Ge at 1.76 Å (B–O–Ge 136°) and 3 Cs (1 at 3.27, 1 at 3.76 and 1 at 3.81 Å). The shortest Cs–B distance is 3.35 Å.", "Formation energy: −2.437 eV per atom, from bcc Cs (space group Im-3m), Ge (space group Fd-3m), α-rhombohedral B (space group R-3m) and O₂ molecules.", "Magnetism: no moments survive from a start with parallel spins.", "Band gap (r²SCAN+rVV10): 5.52 eV, direct, at Γ."]}, "run_times": {"this_calculation": ["The learned potential PET-MAD, first guess at the structure, which DFT may not use (48 atoms): 22 s on 4 vCPUs (AMD EPYC).", "r²SCAN+rVV10 single point, 2 runs (48 atoms): 25 s (16 k-points, spin-polarised) and 29 s (72 k-points) on 16 vCPUs (AMD EPYC).", "r²SCAN+rVV10 relaxation (48 atoms, 16 k-points, 6 steps): 39 s on 16 vCPUs (AMD EPYC).", "r²SCAN+rVV10 single point with band energies, 2 runs (48 atoms, 16 k-points): 18 s (bands at 4 k-points) and 54 s (bands at 54 k-points) on 16 vCPUs.", "Together these used 45 vCPU-minutes."]}}